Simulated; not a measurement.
{"formula": "SrCa2Au6", "space_group": "Immm", "property": "orbital make-up of the electronic states", "method": {"name": "r²SCAN, with Löwdin's projections of the states", "program": "our DFT code", "known_error": "In our tests on 61 crystals, our DFT code and VASP agreed within 0.05 eV on a centre and 1 point on a share nine times in ten, but another choice of orbitals often changes a share by 10 to 60% of itself, and typically moves a centre by 0.1 eV, or by 0.3 for an early metal's d and 0.7 for a metal's p."}, "notes": ["Our DFT code projects the states on free atoms' orbitals, made orthogonal by Löwdin's method, and our own script averages over energy, so counts and shares are approximate.", "A shell's centre is the mean energy of the middle 80% of its filled states, over all its element's atoms, and its marks are the means around their 10% and 90% points. Its count includes its share of the bonds, so a formally empty shell has one too.", "Energies are from the Fermi level, and states are counted down to −12 eV. A shell may have gaps between its marks, so its centre is a mean and needn't be a level. Weight in a distant band can pull a mark far out, and the centre too.", "Densities of states are of both spins, and are converged to about 5%, except beside narrow peaks and in dips. Those at the Fermi level are averaged over about 0.1 eV, so beside a steep edge they take in its tail.", "The empty d shells of Sr and Ca are projected on for the shares, and not for the counts.", "The d shells of Sr and Ca are wide enough to take in part of the neighbours' states, so their weight at the Fermi level can be too high.", "These states are calculated without spin–orbit coupling, which would split Au 5d."], "caution": "Some of these results are doubtful; see the notes after them.", "structure": {"cell": {"a": 3.809, "b": 7.771, "c": 14.403}, "sites": [["Sr", "2a", 0, 0, 0], ["Ca", "4j", 0.5, 0, 0.3599], ["Au", "4h", 0, 0.1784, 0.5], ["Au", "8l", 0, 0.3102, 0.3215]], "relaxed_in": "r²SCAN", "starting_structure": "a calculated one from the Alexandria database"}, "values": {"filled_shells": {"Au 5d": {"electrons_per_atom": 9.8, "centre_eV": -4.38, "lower_mark_eV": -5.7, "upper_mark_eV": -3.0}}, "states_at_the_fermi_level_per_eV_per_atom": 0.29, "mean_states_per_eV_per_atom_in_ranges_from_the_fermi_level": {"−1.5 to 0 eV": 0.24, "−0.3 to 0 eV": 0.28, "0 to 0.3 eV": 0.33, "0 to 1.5 eV": 0.46}, "shares_at_the_fermi_level_percent": {"Ca 3d": 19, "Sr 4d": 12, "Au 5d": 8, "the rest": 60}, "states_at_the_fermi_level_per_eV_per_atom_of_its_element": {"Sr 4d": 0.33, "Ca 3d": 0.26, "Au 5d": 0.036}}, "ground_state": {"method": "r²SCAN", "program": "our DFT code", "energy_above_hull_meV_per_atom": 68, "magnetic_order": "none"}, "notes_on_the_results": {"notes": ["Within 1.5 eV of the Fermi level the density of states, per eV and atom and averaged over about 0.1 eV, is highest (0.63) at +1.40 eV. Within 1.5 eV of the Fermi level it is lowest (0.21) at −1.15 eV.", "The rest of the states lies in shells that aren't named, such as most elements' outer s, or in no orbital, as between the atoms. At the Fermi level it is so large that the named shells are a poor description. Most metals' empty p shells aren't projected on, so their neighbours' counts and shares take in part of that weight."]}, "run_times": {"this_property": ["Our DFT code, r²SCAN single point with density of states, 2 runs (9 atoms, 10×10×10 k-mesh, 18×18×18 k-mesh for the density of states): 80 to 86 s each on 16 vCPUs (AMD EPYC).", "Of these, the runs added for the analysis of the shells (methods run: r²SCAN) used 21 vCPU-minutes.", "Of these, the runs added for the analysis of the Fermi level (methods run: r²SCAN) used 23 vCPU-minutes.", "A calculation may also rest on runs that weren't added for it."]}}